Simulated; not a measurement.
{"fragment": "CH3CH(CH3)NC(CH3)NC(CH2)CH3", "formula": "C8H15N2", "face": "δ-Ni₂Si(100)", "about": "Part of a network of reactions for the thermal atomic layer deposition of Ni2Si on itself. The slab was cut from the crystal at rev-vdW-DF2's lattice (a = 5.016, b = 3.715, c = 7.040 Å), and is 6.9 Å thick, with its lowest 44% of atoms held and Ni outermost. In rev-vdW-DF2 it had the lowest surface energy, by only 1 to 3%, of 57 endings of 9 low-index faces that aren't polar, each in its smallest cell, at chemical potentials midway between those of the film's equilibria with its two neighbouring solids. In rev-vdW-DF2's tests of this slab with Cl, CO and an adatom, a finer k-mesh than the energies' moved an energy of adsorption by up to 0.007 eV (0.5%), a wider cell (where the site was the same) by 0.009 eV (0.7%), and more held layers by 0.07 eV (5.0%), where the percentages are of those energies' mean size. The film is taken to be this form of the crystal, though it may grow in another, or be amorphous.", "method": "Plane-wave PAW DFT. rev-vdW-DF2 made the structures and vibrations, from starts that learned potentials proposed, and r²SCAN+rVV10, optB88-vdW and RPBE are single points on those structures. optB88-vdW is close kin to rev-vdW-DF2, so their agreement shows little, and RPBE has no dispersion, so it binds large fragments too weakly. A star marks what is adsorbed. Each fragment is alone in its cell on a clean face, where a film that grows is crowded and rough. Energies are electronic, with no zero-point energy unless they say so. The slab is Ni72Si36, with its lowest 48 atoms held, in a cell of 1.57 nm² by 25 Å, with a dipole correction. Its k-mesh is 2×2 shifted for structures and 2×2 shifted for energies, which are extrapolated from a Gaussian smearing of 0.2 eV. Each energy had a search for lower electronic states. rev-vdW-DF2's also tested for a magnet, and the other methods have spin only where it found one. Free molecules and solids were relaxed in rev-vdW-DF2 too, in cells and meshes of their own, and each method has one cutoff for them and the slab. Atoms count as bonded within 1.22 times the sum of their covalent radii plus 0.1 Å, and hollows of different stacking aren't told apart. Wavenumbers are with the slab held still, so by the reduced mass the stretch of a bond to one of its atoms is too low, by up to about half where that atom is much the lighter.", "search": "The learned potential PET-MAD relaxed 112 starts, which were made by docking it at random sites. It then tried 96 changes to the lowest. Another learned potential relaxed 144 more starts. DFT relaxed 4 of the proposed structures.", "known_errors": ["Against 9 binding energies of H, O and small molecules on Ru, Rh and Ir, derived from measurements, the mean absolute error was 0.33 eV (29% of the mean size) in rev-vdW-DF2, 0.49 (43%) in r²SCAN+rVV10, 0.33 (29%) in optB88-vdW and 0.29 (25%) in RPBE. In rev-vdW-DF2, all of them were too strong. RPBE's error is mostly that of NH₃ and two alkanes, which it binds too weakly or not at all. In rev-vdW-DF2, 7 differences between them of over 0.2 eV (0.61 on average) were 25% off, and 100% had the right sign. So rev-vdW-DF2 missed our pass mark (0.2 eV and 25%, with differences under 50% off and 85% right in sign). Trends between faces are barely tested. No measured case had a halogen, a precursor or a large ligand, or was on Mo or a compound.", "A random 75 early fragments were searched again, about three times as hard and from another seed. In rev-vdW-DF2 that found a state over 0.1 eV lower (3% of a mean formation energy) in 6 of them, by at most 0.8 eV. The larger ones among them had had about 50 to 65 starts on PET-MAD, where later ones have 112."], "formation_energy_eV": {"reaction": "8 CH4(g) + 2 NH3(g) → CH3CH(CH3)NC(CH3)NC(CH2)CH3* + 11.5 H2(g)", "rev-vdW-DF2": 5.63, "r²SCAN+rVV10": 6.37, "optB88-vdW": 5.52, "RPBE": 9.06, "range": "3.54 eV, 53% of their mean size (0.85 eV without RPBE)", "signs": "agree"}, "in_rev-vdW-DF2": {"bonded": "C to 1 Ni (×2); N to 1 Si; N to 1 Ni", "bonds_to_the_slab_Å": {"C1–Ni(s)": [2.07], "C4–Ni(s)": [2.09], "N9–Si(s)": [1.83], "N15–Ni(s)": [1.92]}, "own_bonds_Å": {"C1–C4": 1.41, "C4–C5": 1.5, "C4–N9": 1.44, "N9–C10": 1.36, "C10–C11": 1.51, "C10–N15": 1.31, "N15–C16": 1.48, "C16–C18": 1.53, "C16–C22": 1.52}, "bader_charge_e": -0.77, "bader_charges_e": {"C1": -0.14, "C4": 0.26, "C5": 0.02, "N9": -1.41, "C10": 1.02, "C11": 0.02, "N15": -1.1, "C16": 0.35, "C18": 0.01, "C22": 0.02}, "work_function_eV": {"clean": 4.96, "with_it": 3.96}, "d_band_centre_of_the_bonded_atoms_when_clean_eV": -1.49, "largest_move_of_a_slab_atom_Å": 0.39, "poses_and_their_eV_above_it_on_the_structures_mesh": [["C to 1 Ni (×2); N to 1 Si; N to 1 Ni", 0.0], ["C to 1 Ni (×2); N to 1 Ni (×2)", 0.07], ["C to 1 Ni (×2); N to 1 Si; N to 1 Ni; H to 1 Ni", 0.12]], "structure_Å": "C1 0.00 0.00 1.64; H2 -0.73 -0.68 2.10; H3 1.04 -0.32 1.68; C4 -0.31 1.37 1.59; C5 -1.57 1.93 2.20; H6 -1.38 2.27 3.23; H7 -1.95 2.79 1.63; H8 -2.37 1.17 2.24; N9 0.74 2.32 1.34; C10 1.38 3.04 2.30; C11 1.28 2.56 3.73; H12 0.79 1.59 3.77; H13 2.28 2.46 4.17; H14 0.71 3.27 4.35; N15 2.09 4.08 1.93; C16 2.90 4.79 2.94; H17 2.41 4.66 3.92; C18 4.31 4.20 3.02; H19 4.89 4.68 3.82; H20 4.85 4.37 2.07; H21 4.29 3.12 3.20; C22 2.94 6.29 2.68; H23 1.93 6.71 2.58; H24 3.46 6.80 3.50; H25 3.49 6.52 1.75; Ni(s) -0.41 0.53 -0.32; Si(s) 0.90 2.54 -0.47; Ni(s) 2.18 4.50 0.05"}, "run_times": ["a search for a fragment's poses with the learned potential PET-MAD (133 atoms): 1,112 s on 16 vCPUs (AMD EPYC).", "relaxations with a learned potential, and not DFT (133 atoms): 22 s on one shared H100.", "rev-vdW-DF2 relaxation of a slab, 5 runs (108 to 133 atoms): 70 to 1,175 s each on 16 vCPUs (AMD EPYC, Intel Xeon).", "rev-vdW-DF2 single point on a slab, with a search for lower electronic states, 4 runs (108 to 133 atoms): 65 to 739 s each on 16 vCPUs (AMD EPYC).", "r²SCAN+rVV10 single point on a slab, with a search for lower electronic states, 2 runs (108 to 133 atoms): 272 to 950 s each on 16 vCPUs (AMD EPYC, Intel Xeon).", "optB88-vdW single point on a slab, with a search for lower electronic states, 2 runs (108 to 133 atoms): 76 to 95 s each on 16 vCPUs (AMD EPYC, Intel Xeon).", "RPBE single point on a slab, with a search for lower electronic states, 2 runs (108 to 133 atoms): 70 to 159 s each on 16 vCPUs (AMD EPYC, Intel Xeon).", "rev-vdW-DF2 force constants of an adsorbate by finite differences in the DFT code, 5 runs (133 atoms): 1,167 to 2,947 s each on 16 vCPUs (AMD EPYC, Intel Xeon)."]}